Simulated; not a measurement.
{"material": "amorphous Si₄₉Y₃₀B₂₁ oxide", "nominal_atomic_percent": {"B": 7.65, "O": 63.57, "Si": 17.85, "Y": 10.93}, "how_its_cells_were_made": "The learned potential PET-MAD-S 1.6 cooled 6 melts of about 99 atoms (starting temperature 3800 to 4400 K) at 100 to 120 K/ps, with its pressure corrected to DFT's, to 45% of their starting temperature, and then to 300 K in a few ps. VASP, in r²SCAN+rVV10 without spin, then relaxed each glass's atoms and volume at 0 K. Springs kept the hot anions from pairing. So fast a quench leaves more disorder than a real glass has, and the composition may really crystallise or unmix.", "caution": "Some of these results are doubtful; see the notes after them.", "cells": 6, "density": {"method": "The volume that VASP's r²SCAN+rVV10 gave after the learned potential's quench.", "known_error": "It was 4% from the measured density (root mean square) in 45 oxide glasses and dense films.", "g_per_cm3": 3.23}, "thermal_conductivity": {"method": "Calculated by the harmonic theory of Allen and Feldman, in r²SCAN+rVV10 without spin, by our plane-wave PAW DFT code. That relaxed each cell's atoms again at its volume, to 0.003 eV/Å, and found its force constants by perturbation theory, at 500 eV and Γ. They were interpolated to 4×4×4 wavevectors, with the long-ranged forces of the Born charges. A mode's diffusivity sums its couplings to the others by the heat flux, and we gave that sum's delta function a Gaussian's standard deviation of 1.4 to 1.5 meV, which is four spacings of the lower half of the modes. The modes have Bose–Einstein statistics, and the structure is frozen at every temperature. Anharmonicity, the long free paths of sound waves, any electrons' heat and a film's interfaces are left out.", "known_error": "It usually reads low, and it failed its check on films. For about 55 bulk oxide glasses at room temperature, it gave a median 0.8 of the measured value, and 0.65 to 1.1 for eight in ten. About a quarter of those were measured as diffusivities, which we multiplied by our own heat capacities. For 19 oxide and nitride films the median was 0.8 too, but that range was 0.5 to 1.6, and it predicted the changes between one laboratory's films no better than assuming none. In–Zn and In–Ga–Zn oxides read 0.45 to 0.75, and no oxide of Hf or Zr could be checked. Other temperatures are nearly unchecked, and the cold values can be much lower still, as Si₃N₄'s was at 100 K.", "numerical_tests": "In tests on three to fourteen oxide cells each, other k-points, a higher cutoff or HSE06 moved the value at 300 K by under 2%. Twice the atoms moved Al₂O₃'s by 2%, and SiO₂'s by −1 ± 8%. VASP's force constants, with our own sum, agreed within 3% in two cells.", "cautions": ["Some of these results are doubtful; see the notes after them."], "at_300_k_w_per_m_k": 0.679, "its_standard_error_over_the_cells": 0.01, "by_cell_at_300_k_w_per_m_k": {"1": 0.713, "2": 0.703, "3": 0.637, "4": 0.69, "5": 0.67, "6": 0.664}, "thermal_diffusivity_at_300_k_mm2_per_s": 0.345, "by_temperature_w_per_m_k": {"100 K": 0.375, "150 K": 0.497, "200 K": 0.578, "250 K": 0.636, "300 K": 0.679, "400 K": 0.739, "500 K": 0.776, "600 K": 0.801}, "notes_on_the_results": {"cautions": ["In cell 6, some interpolated modes away from Γ are imaginary, and are left out."]}}, "minimum_thermal_conductivity": {"method": "Cahill and Pohl's formula, for comparison, with the speeds of sound from Voigt's averages of VASP's r²SCAN+rVV10 elastic constants. For those a learned potential proposed how the ions follow a strain.", "known_error": "For about 75 oxides and nitrides, the value at 300 K was a median 1.0 times the measured one, and 0.7 to 1.6 for eight in ten. Such cells' Young's moduli average about a fifth under the measured ones, so the speeds are probably a tenth low.", "longitudinal_and_transverse_speeds_km_per_s": [5.39, 3.01], "at_300_k_w_per_m_k": 1.0, "at_high_temperature_w_per_m_k": 1.1}, "thermodynamics": {"method": "Our harmonic sums over the same r²SCAN+rVV10 modes of our DFT code, at constant volume.", "known_error": "They weren't checked against measurements. They leave out anharmonicity, expansion, the glass transition and the configurational entropy.", "heat_capacity_j_per_g_k": {"100 K": 0.238, "150 K": 0.362, "200 K": 0.462, "250 K": 0.544, "300 K": 0.61, "400 K": 0.71, "500 K": 0.778, "600 K": 0.824}, "vibrational_entropy_at_300_k_j_per_k_and_mole_of_atoms": 15.8, "zero_point_energy_mev_per_atom": 97.0}, "vibrations": {"method": "Our sums over the same harmonic r²SCAN+rVV10 modes and Allen–Feldman diffusivities of our DFT code, with the cells pooled. A participation ratio is 1 where all atoms share a mode's energy equally.", "known_error": "They weren't checked against measurements. In four cells of various glasses, VASP's wavenumbers agreed within about 5 cm⁻¹ (root mean square). So small a cell describes the lowest band poorly, and overstates a localised mode's participation ratio.", "columns": ["per cent of the modes", "their mean diffusivity in mm²/s", "per cent of the conductivity at 300 K", "their mean participation ratio at Γ", "per cent of the infrared intensity at Γ, by the Born charges of every cell"], "by_wavenumber_per_cm": {"0 to 100": [6.7, 0.727, 22.3, 0.3, 0.4], "100 to 200": [15.0, 0.478, 31.7, 0.37, 2.1], "200 to 300": [13.2, 0.328, 17.9, 0.41, 4.6], "300 to 400": [12.0, 0.247, 10.9, 0.38, 5.9], "400 to 500": [10.7, 0.246, 8.4, 0.36, 8.4], "500 to 600": [7.8, 0.175, 3.7, 0.28, 6.0], "600 to 700": [5.5, 0.139, 1.6, 0.21, 4.0], "700 to 800": [4.8, 0.104, 0.9, 0.19, 3.7], "800 to 900": [3.7, 0.08, 0.4, 0.12, 6.8], "900 to 1000": [6.2, 0.123, 0.8, 0.13, 16.6], "1000 to 1100": [6.6, 0.191, 1.0, 0.15, 16.3], "1100 to 1200": [2.9, 0.162, 0.3, 0.1, 6.6], "1200 to 1300": [1.7, 0.104, 0.1, 0.06, 5.9], "1300 to 1400": [1.2, 0.106, 0.0, 0.04, 5.4], "1400 to 1500": [1.4, 0.124, 0.0, 0.04, 5.9], "1500 to 1600": [0.2, 0.045, 0.0, 0.02, 1.2], "2000 to 2100": [0.1, 0.042, 0.0, 0.02, 0.4]}}, "dielectric_response": {"method": "Perturbation theory in r²SCAN+rVV10 by our DFT code, on a shifted 2×2×2 mesh, with the ions' part from the harmonic modes at Γ. One soft mode can dominate that part in a cell, so these are medians over every cell.", "known_error": "These weren't themselves checked against measurements. In 356 oxide cells both constants were a median 2% above those of a method in VASP, whose static constant erred by about 25% against measured oxides. That one was 1.6 to 1.8 times too high for five of nine films with much La or Zr, and only 0.4 to 0.6 of the four highest measured constants, those of Nb₂O₅, SrTa₂O₆, LaLuO₃ and a bismuth borate.", "electronic_dielectric_constant": 2.72, "static_dielectric_constant": 7.45, "mean_born_charges_e": {"B": 2.23, "O": -1.8, "Si": 3.27, "Y": 3.59}}, "notes_on_the_results": {"caution": ["In these cells, as last relaxed in r²SCAN+rVV10 by our DFT code, boron has only two neighbours within 2 Å at 1 of 45 sites. The learned potential's fast quench often leaves such atoms, which a real glass needn't have. In r²SCAN+rVV10, cells with them typically have a harmonic mode at 1,800 to 2,100 cm⁻¹, which cells without them lack."]}, "run_times": ["r²SCAN+rVV10 relaxation, perturbation theory with a field and Allen–Feldman sums in our DFT code, 6 runs (96 to 104 atoms): 424 to 541 s each on 16 vCPUs (AMD EPYC)."]}